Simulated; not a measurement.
{"formula": "RaLa2ZnO5", "space_group": "I4/mcm", "property": "electric field gradients and quadrupole couplings", "method": {"name": "r²SCAN", "program": "dft", "known_error": "In our tests on 74 crystals, 83 quadrupole couplings of various elements lay typically 10% from the measured ones, and within 25% four times in five, though small ones can be far off."}, "notes": ["The gradients are for atoms at rest. Vzz is the tensor's principal value of largest size. A coupling is the size of eQVzz/h, for the isotope's tabulated quadrupole moment Q (Stone, IAEA, INDC(NDS)-0833, 2021). A site's number counts its element's sites in the structure's order.", "We haven't compared a gradient at Ra with measurement, so the known error doesn't cover it.", "The values leave out spin–orbit coupling.", "The remaining notes are on the crystal's structure and ground state.", "Nearly all the compounds of Ra from which the hull is built are copies of like elements' compounds, so a missing competing phase is likelier than usual.", "The gap in r²SCAN is typically 20 to 30% too narrow, by our tests."], "values": {"sites": {"Ra": {"Vzz_1e21_V_per_m2": -16.5, "asymmetry": 0.0}, "La": {"Vzz_1e21_V_per_m2": 8.3, "asymmetry": 0.01, "Vzz_axis": "along c", "isotope": "139La", "quadrupole_coupling_size_MHz": 41.4, "highest_NQR_line_MHz": 8.86}, "Zn": {"Vzz_1e21_V_per_m2": -5.87, "asymmetry": 0.0, "isotope": "67Zn", "quadrupole_coupling_size_MHz": 17.3, "highest_NQR_line_MHz": 5.2}, "O1": {"Vzz_1e21_V_per_m2": -0.66, "asymmetry": 0.0, "isotope": "17O", "quadrupole_coupling_size_MHz": 0.41, "highest_NQR_line_MHz": 0.123}, "O2": {"Vzz_1e21_V_per_m2": 3.21, "asymmetry": 0.1, "isotope": "17O", "quadrupole_coupling_size_MHz": 1.99, "highest_NQR_line_MHz": 0.596}}}, "structure": {"cell": {"a": 6.946, "c": 11.699}, "sites": [["Ra", "4a", 0, 0, 0.25], ["La", "8h", 0.1755, 0.6755, 0], ["Zn", "4b", 0, 0.5, 0.25], ["O", "4c", 0, 0, 0], ["O", "16l", 0.1428, 0.6428, 0.3677]], "relaxed_in": "r²SCAN", "starting_structure": "a guess, made by putting other elements into another crystal's structure, with its cell estimated from like compounds, by learned potentials and a fit to DFT's volumes"}, "ground_state": {"method": "r²SCAN", "program": "dft", "energy_above_hull_meV_per_atom": 0, "magnetic_order": "none"}, "run_times": {"this_property": ["r²SCAN single point with electric field gradients (18 atoms, 128 k-points): 15 s on 4 vCPUs (Intel Xeon)."]}}